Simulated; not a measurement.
{"formula": "Ge4Se3S", "space_group": "P-1", "property": "a dopant's or impurity's charge states, levels and formation energy", "of": {"defect": "Ru on Ge's site", "site": ["Ge", "2i", 0.2418, 0.616, 0.6208]}, "series": ["Guests on Ge's site in Ge4Se3S (P-1)", "Ru on Ge's site in different crystals"], "results": {"r²SCAN+rVV10": {"method": {"name": "r²SCAN+rVV10 supercell at one k-point, searched from several starting structures in PBEsol, corrected for its size, and set against HSE06's band edges, with the energies of the states that are stable or nearly so from a larger supercell of 144 atoms at four k-points", "program": "VASP 6.6.1 for the supercells and the alignment of the band edges, and our DFT code for the host's permittivities, gap in HSE06 and competing phases, with our own scripts for the search, the relaxations and the size correction", "known_error": "As it's run here, against 33 measured levels of 4d and 5d metals on a site (21 in Si or Ge), this method was 0.18 eV off on average, or 14% of the gap (35% at worst), and mostly too high, where guessing mid-gap is 26% off. Any that it didn't find in the gap (5) count as at its edge. That passed our mark. The tests of the method as it's run here weren't blind: the calculation, and our rules for which values count, were refined after results on those cases had been seen, though nothing was fitted to them. Formation energies were checked only for 8 interstitial 3d metals in Si, and were 0.43 eV (16%) from measured ones on average, and mostly too low.", "formation_energies": "They are VASP's, all raised by 0.01 eV, which is our DFT code's difference from it on single points at a charge of 0, each with its own elements. That is because VASP's PAW files here are lighter."}, "values": {"host_band_gap_in_HSE06_eV": 1.46, "stable_charges": [0, -1, -2], "transition_levels": [{"charges": "0/-1", "above_valence_band_eV": 0.96, "below_conduction_band_eV": 0.49}, {"charges": "-1/-2", "above_valence_band_eV": 1.13, "below_conduction_band_eV": 0.32}], "formation_energy_with_fermi_level_at_valence_band_top_eV": {"+2": 1.59, "+1": 1.47, "0": 0.61, "-1": 1.57, "-2": 2.71}, "formation_energy_with_fermi_level_in_mid_gap_eV": 0.61, "growth_for_these_energies": {"chemical_potentials_from_elements_at_0_K_eV": {"Ru": 0.0, "Ge": 0.0}}, "unpaired_electrons": {"0": 0, "-1": 1, "-2": null}, "capture_of_a_carrier": {"check_of_the_relaxation_energy": {"method": "r²SCAN+rVV10 in VASP, on its own structures, corrected for each cell's size", "in_the_first_supercell_at_one_k_point_eV": 0.36, "in_144_atoms_with_four_k_points_eV": 0.3, "note": "If the defect's level is nearly degenerate, those four can hide a real Jahn–Teller distortion, and that cell's value may itself be too low."}, "charge_before": -1, "captures": "hole", "zero_phonon_line_eV": 0.96, "relaxation_energy_eV": 0.36, "mean_phonon_energy_meV": 17, "huang_rhys_factor": 21.8, "classical_barrier_to_nonradiative_capture_eV": 0.25, "emission_peak_if_radiative_eV": 0.6, "emission_width_at_300_K_eV": 0.33}}, "bader_charges": {"method": "Bader's partition of r²SCAN+rVV10's density in our DFT code, on VASP's structures and spins, in units of e. They are usually much smaller than formal charges.", "by_the_cell's_charge": {"0": {"guest": 0.32, "atom_that_it_replaces": 0.74, "nearest_neighbours": [{"element": "Ge", "count": 2, "mean_charge": 0.74, "in_the_perfect_crystal": 0.74}, {"element": "Se", "count": 3, "mean_charge": -0.59, "in_the_perfect_crystal": -0.68}, {"element": "S", "count": 1, "mean_charge": -0.78, "in_the_perfect_crystal": -0.86}]}, "−1": {"guest": 0.21, "atom_that_it_replaces": 0.74, "nearest_neighbours": [{"element": "Ge", "count": 2, "mean_charge": 0.69, "in_the_perfect_crystal": 0.74}, {"element": "Se", "count": 3, "mean_charge": -0.63, "in_the_perfect_crystal": -0.68}, {"element": "S", "count": 1, "mean_charge": -0.81, "in_the_perfect_crystal": -0.86}]}, "−2": {"guest": 0.08, "atom_that_it_replaces": 0.74, "nearest_neighbours": [{"element": "Ge", "count": 2, "mean_charge": 0.63, "in_the_perfect_crystal": 0.74}, {"element": "Se", "count": 3, "mean_charge": -0.65, "in_the_perfect_crystal": -0.68}, {"element": "S", "count": 1, "mean_charge": -0.83, "in_the_perfect_crystal": -0.86}]}}}, "second_code": {"method": "Our DFT code repeated the stable states in r²SCAN+rVV10 as single points on VASP's structures and spins, with its own PAW files and its own energies of the elements. It then searched each for a lower electronic state, with the spin free and the atoms held. The structures, the band edges, any change in a larger supercell and any hydrogen-like estimate are taken from the first calculation, so those aren't checked.", "levels_above_valence_band": {"(0/−1)": {"VASP_eV": 0.96, "dft_eV": 0.97, "difference_as_percent_of_the_gap": 0.7}, "(−1/−2)": {"VASP_eV": 1.13, "dft_eV": 1.16, "difference_as_percent_of_the_gap": 2.0}}, "formation_energy_from_the_elements_in_mid_gap": {"VASP_eV": 0.6, "dft_eV": 0.61, "difference_as_percent": 2.2}, "search_by_charge": {"0": "It found no state more than 0.05 eV lower.", "−1": "It found no state more than 0.05 eV lower.", "−2": "It found no state more than 0.05 eV lower."}}, "g0w0": {"method": "Our DFT code ran G₀W₀ from r²SCAN, without spin–orbit coupling, on the host's own cell, with a k-mesh of 3×3×2, and on the defect's closed shells, with the supercell's 64 sites and one k-point. A closed shell's quasiparticle gives the level with the atoms held, and our own code corrects that for the cell's size, taking its charge as a point. VASP's energy of the relaxation that follows is added where an electron leaves, and subtracted where one arrives. A level that takes several electrons at once is the mean of its steps. These levels weren't converged in the cell's size or checked against measurements, and a d or f level can depend strongly on the functional from which G₀W₀ starts.", "host's_gap_eV": 1.6, "levels": {"(0/−1)": {"r²SCAN+rVV10's_level_as_percent_of_HSE06's_gap": 66, "G₀W₀'s_level_above_its_valence_band_eV": 1.15, "as_percent_of_its_gap": 72, "steps": [{"from_charge": 0, "to_charge": -1, "G₀W₀'s_level_with_the_atoms_held_eV": 1.43, "r²SCAN+rVV10's_relaxation_energy_eV": 0.29}]}, "(−1/−2)": {"r²SCAN+rVV10's_level_as_percent_of_HSE06's_gap": 78, "G₀W₀'s_level_above_its_valence_band_eV": 1.26, "as_percent_of_its_gap": 79, "steps": [{"from_charge": -2, "to_charge": -1, "G₀W₀'s_level_with_the_atoms_held_eV": 0.96, "r²SCAN+rVV10's_relaxation_energy_eV": 0.27, "change_in_a_larger_supercell_eV": 0.04}]}}}}, "HSE06": {"method": {"name": "HSE06 supercell at one k-point, with the atoms relaxed from where r²SCAN+rVV10 left them after a search in PBEsol, and corrected for its size, with r²SCAN+rVV10's changes of energy in a larger supercell of 144 atoms at four k-points", "program": "Our DFT code, after the semilocal runs in VASP 6.6.1, with our own scripts for the search, the relaxations and the size correction", "known_error": "As it's run here, against 33 measured levels of 4d and 5d metals on a site (21 in Si or Ge), this method was 0.12 eV off on average, or 10% of the gap (32% at worst), and mostly too high, where guessing mid-gap is 26% off. Any that it didn't find in the gap (6) count as at its edge. That passed our mark. The tests of the method as it's run here weren't blind: the calculation, and our rules for which values count, were refined after results on those cases had been seen, though nothing was fitted to them."}, "values": {"host_band_gap_eV": 1.46, "stable_charges": [0, -1, -2], "transition_levels": [{"charges": "0/-1", "above_valence_band_eV": 1.11, "below_conduction_band_eV": 0.36}, {"charges": "-1/-2", "above_valence_band_eV": 1.25, "below_conduction_band_eV": 0.22}], "capture_of_a_carrier": {"check_of_the_relaxation_energy": {"method": "r²SCAN+rVV10 in VASP, on its own structures, corrected for each cell's size", "in_the_first_supercell_at_one_k_point_eV": 0.36, "in_144_atoms_with_four_k_points_eV": 0.3, "note": "If the defect's level is nearly degenerate, those four can hide a real Jahn–Teller distortion, and that cell's value may itself be too low."}, "charge_before": -1, "captures": "hole", "zero_phonon_line_eV": 1.11, "relaxation_energy_eV": 0.4, "mean_phonon_energy_meV": 17, "huang_rhys_factor": 24.3, "classical_barrier_to_nonradiative_capture_eV": 0.3, "emission_peak_if_radiative_eV": 0.7, "emission_width_at_300_K_eV": 0.35}}}, "DD-RSH-CAM": {"method": {"name": "DD-RSH-CAM supercell at one k-point, with the atoms relaxed from where r²SCAN+rVV10 left them after a search in PBEsol, and corrected for its size, with r²SCAN+rVV10's changes of energy in a larger supercell of 144 atoms at four k-points", "program": "Our DFT code, after the semilocal runs in VASP 6.6.1, with our own scripts for the search, the relaxations and the size correction", "known_error": "As it's run here, against 31 measured levels of 4d and 5d metals on a site (21 in Si or Ge), this method was 0.17 eV off on average, or 13% of the gap (32% at worst), and mostly too high, where guessing mid-gap is 25% off. Any that it didn't find in the gap (6) count as at its edge. That passed our mark. It gave no value for 2 more. The tests of the method as it's run here weren't blind: the calculation, and our rules for which values count, were refined after results on those cases had been seen, though nothing was fitted to them."}, "values": {"host_band_gap_eV": 1.41, "stable_charges": [0, -1, -2], "transition_levels": [{"charges": "0/-1", "above_valence_band_eV": 1.11, "below_conduction_band_eV": 0.3}, {"charges": "-1/-2", "above_valence_band_eV": 1.29, "below_conduction_band_eV": 0.12}], "capture_of_a_carrier": {"check_of_the_relaxation_energy": {"method": "r²SCAN+rVV10 in VASP, on its own structures, corrected for each cell's size", "in_the_first_supercell_at_one_k_point_eV": 0.36, "in_144_atoms_with_four_k_points_eV": 0.3, "note": "If the defect's level is nearly degenerate, those four can hide a real Jahn–Teller distortion, and that cell's value may itself be too low."}, "charge_before": -1, "captures": "hole", "zero_phonon_line_eV": 1.11, "relaxation_energy_eV": 0.38, "mean_phonon_energy_meV": 17, "huang_rhys_factor": 22.8, "classical_barrier_to_nonradiative_capture_eV": 0.34, "emission_peak_if_radiative_eV": 0.72, "emission_width_at_300_K_eV": 0.34}}}}, "agreement": "The functionals r²SCAN+rVV10, HSE06 and DD-RSH-CAM agree that this defect can turn negative (an acceptor level), and that it is stable at a charge of 0, −1 and −2. A level counts here however deep it is, and needn't dope the crystal. Of the levels that can be compared, (−1/−2) differs most: r²SCAN+rVV10, HSE06 and DD-RSH-CAM put it 77%, 86% and 91% of the way up their gaps, and differ by 14% of the gap. These results aren't independent: the hybrids start from r²SCAN+rVV10's structures and spins, or from each other's, and try no other charge, and r²SCAN+rVV10 takes HSE06's band edges.", "formation_energy_from_the_elements_in_mid_gap": {"about": "The guest comes from its element at 0 K, and any atom that it replaces returns to its own, so no compound limits their chemical potentials. The Fermi level is in the middle of HSE06's gap, and each method has its own lowest charge there. The elements have r²SCAN's structures and magnetic orders in each method, but for weak moments and moves worth under 0.05 eV, and any change that r²SCAN found in a larger supercell is added in each. Unless it's noted otherwise, the r²SCAN and rev-vdW-DF2 values are VASP's, shifted by our DFT code's difference from it on single points in r²SCAN. The HSE06 value comes from the same code and supercells as its levels, with no dispersion forces. The rev-vdW-DF2 value comes from single points in VASP on r²SCAN's structures and spins, at each charge within 0.5 eV of the lowest in r²SCAN. HSE06's and rev-vdW-DF2's formation energies haven't been checked against measurements. HSE06's value rests on elemental Ru, and a hybrid is poorly suited to a metal with partly filled d bands.", "r²SCAN+rVV10": {"program": "VASP, shifted towards our DFT code", "charge": 0, "energy_eV": 0.61}, "HSE06": {"program": "our DFT code", "charge": 0, "energy_eV": 0.12, "by_charge_with_fermi_level_at_valence_band_top_eV": {"0": 0.12, "−1": 1.22, "−2": 2.47}}, "rev-vdW-DF2": {"program": "VASP, shifted towards our DFT code", "charge": 0, "energy_eV": 1.09}, "agreement": {"on_the_sign": "they agree", "spread_eV": 0.97, "spread_as_percent_of_the_mean_size": 160}}, "explaining_quantities": {"about": "These are for the first supercell, and the charges that came out stable, except those whose energy is only an estimate. Each functional relaxes from the last one's structure, and stops once it's predicted to gain under 8 meV more (16 in r²SCAN, after its first step), so distances may be a few hundredths of an Å off its own minimum, or still the last one's. One k-point can split bonds that should be equal, by as much as 6% for a soft centre in a narrow gap, and so a splitting of that size doesn't show a real distortion. A guest's move off its site may be false too. Orbitals are Kohn–Sham ones at the supercell's one k-point, which misses the band edges, and count from that functional's own valence-band top with no correction for the cell's charge, so they aren't transition levels. The nearest atoms needn't all be bonded.", "host_band_edges_on_r²SCAN+rVV10's_structure_with_the_mean_potentials_aligned": {"r²SCAN+rVV10": {"valence_band_top_eV": 0.0, "conduction_band_bottom_eV": 1.1}, "HSE06": {"valence_band_top_eV": -0.16, "conduction_band_bottom_eV": 1.3}}, "host_static_permittivity_in_r²SCAN_principal_values": [17.0, 17.6, 21.9], "r²SCAN+rVV10": {"moments_and_shares": "within VASP's atomic spheres", "nearest_atoms_of_the_replaced_atom_Å": {"S": [2.44], "Se": [2.57, 2.59]}, "by_charge": {"0": {"nearest_atoms_Å": {"S": [2.45], "Se": [2.48, 2.55, 2.63], "Ge": [2.57, 2.58]}, "guest_off_its_site_Å": 0.94, "largest_move_of_a_host_atom_Å": 0.93, "the_cell's_moment_μB": 0, "highest_filled_orbital": {"eV": -0.12, "percent_on_the_guest": 9}, "lowest_empty_orbital": {"eV": 0.98, "percent_on_the_guest": 44}}, "-1": {"nearest_atoms_Å": {"S": [2.46], "Ge": [2.47, 2.53], "Se": [2.47, 2.61, 2.63]}, "guest_off_its_site_Å": 0.92, "largest_move_of_a_host_atom_Å": 0.91, "the_cell's_moment_μB": 1, "moment_on_the_guest_μB": 0.4, "highest_filled_orbital": {"eV": 0.42, "percent_on_the_guest": 32}, "lowest_empty_orbital": {"eV": 0.97, "percent_on_the_guest": 39}}, "-2": {"is_settled": false, "nearest_atoms_Å": {"Ge": [2.38, 2.46], "Se": [2.48, 2.61, 2.71], "S": [2.49]}, "guest_off_its_site_Å": 0.91, "largest_move_of_a_host_atom_Å": 0.89, "the_cell's_moment_μB": 0, "highest_filled_orbital": {"eV": 0.52, "percent_on_the_guest": 34}, "lowest_empty_orbital": {"eV": 1.18, "percent_on_the_guest": 29}}}}, "HSE06": {"moments_and_shares": "Hirshfeld's and Voronoi's, in our DFT code", "nearest_atoms_of_the_replaced_atom_Å": {"S": [2.43], "Se": [2.57, 2.57]}, "by_charge": {"0": {"nearest_atoms_Å": {"S": [2.42], "Se": [2.48, 2.52, 2.59], "Ge": [2.58, 2.59]}, "guest_off_its_site_Å": 0.94, "largest_move_of_a_host_atom_Å": 0.96, "the_cell's_moment_μB": 0, "highest_filled_orbital": {"eV": -0.13, "percent_on_the_guest": 4}, "lowest_empty_orbital": {"eV": 1.55, "percent_on_the_guest": 25}}, "-1": {"nearest_atoms_Å": {"S": [2.44], "Se": [2.48, 2.58, 2.6], "Ge": [2.49, 2.54]}, "guest_off_its_site_Å": 0.93, "largest_move_of_a_host_atom_Å": 0.94, "the_cell's_moment_μB": 1, "moment_on_the_guest_μB": 0.39, "highest_filled_orbital": {"eV": 0.48, "percent_on_the_guest": 20}, "lowest_empty_orbital": {"eV": 1.48, "percent_on_the_guest": 21}}, "-2": {"nearest_atoms_Å": {"Ge": [2.4, 2.47], "S": [2.46], "Se": [2.48, 2.57, 2.68]}, "guest_off_its_site_Å": 0.91, "largest_move_of_a_host_atom_Å": 0.92, "the_cell's_moment_μB": 0, "highest_filled_orbital": {"eV": 0.55, "percent_on_the_guest": 21}, "lowest_empty_orbital": {"eV": 1.64, "percent_on_the_guest": 8}}}}, "DD-RSH-CAM": {"moments_and_shares": "Hirshfeld's and Voronoi's, in our DFT code", "nearest_atoms_of_the_replaced_atom_Å": {"S": [2.43], "Se": [2.58, 2.58]}, "by_charge": {"0": {"nearest_atoms_Å": {"S": [2.42], "Se": [2.48, 2.51, 2.6], "Ge": [2.61, 2.61]}, "guest_off_its_site_Å": 0.93, "largest_move_of_a_host_atom_Å": 0.94, "the_cell's_moment_μB": 0, "highest_filled_orbital": {"eV": -0.12, "percent_on_the_guest": 3}, "lowest_empty_orbital": {"eV": 1.58, "percent_on_the_guest": 15}}, "-1": {"nearest_atoms_Å": {"S": [2.44], "Se": [2.48, 2.58, 2.61], "Ge": [2.51, 2.56]}, "guest_off_its_site_Å": 0.92, "largest_move_of_a_host_atom_Å": 0.93, "the_cell's_moment_μB": 1, "moment_on_the_guest_μB": 0.47, "highest_filled_orbital": {"eV": 0.45, "percent_on_the_guest": 20}, "lowest_empty_orbital": {"eV": 1.54, "percent_on_the_guest": 17}}, "-2": {"nearest_atoms_Å": {"Ge": [2.41, 2.48], "S": [2.46], "Se": [2.49, 2.58, 2.67]}, "guest_off_its_site_Å": 0.9, "largest_move_of_a_host_atom_Å": 0.91, "the_cell's_moment_μB": 0, "highest_filled_orbital": {"eV": 0.55, "percent_on_the_guest": 20}, "lowest_empty_orbital": {"eV": 1.61, "percent_on_the_guest": 5}}}}}, "structure": {"host": {"relaxed_in": "r²SCAN+rVV10", "relaxed_by": "our DFT code", "cell": {"a": 5.879, "b": 5.879, "c": 11.485, "alpha": 101.76, "beta": 102.22, "gamma": 100.71}, "sites": [["Ge", "2i", 0.1277, 0.246, 0.1248], ["Ge", "2i", 0.2418, 0.616, 0.6208], ["Ge", "2i", 0.2437, 0.8702, 0.3798], ["Ge", "2i", 0.3627, 0.2547, 0.8678], ["Se", "2i", 0.2075, 0.697, 0.1512], ["Se", "2i", 0.2975, 0.8064, 0.8498], ["Se", "2i", 0.3033, 0.2989, 0.3545], ["S", "2i", 0.1889, 0.2112, 0.6502]], "starting_structure": "an ordered model of a disordered alloy, made by putting other elements into a structure from the Materials Project or the Crystallography Open Database and relaxing it with the learned potential PET-OMat"}, "defect_in_r²SCAN+rVV10": {"supercell_vectors_Å": [[-11.759, 0.017, -0.021], [3.539, -2.952, -10.849], [-3.71, -11.548, 0.007]], "the_16_nearest_atoms_from_the_guest_by_charge_Å": {"0": [["S", -0.09, -2.26, 0.94], ["Se", 1.24, -1.0, -1.89], ["Se", 2.3, 0.54, 0.96], ["Ge", -2.09, -0.29, -1.46], ["Ge", -0.11, 2.11, -1.47], ["Se", -0.65, 0.6, 2.47], ["Ge", -2.46, -2.67, 0.78], ["S", -2.41, 2.01, -2.04], ["Ge", 2.25, 3.09, 0.83], ["Se", -3.77, 0.68, 1.14], ["S", -1.38, 3.64, 1.17], ["Ge", 1.23, -3.58, -1.58], ["Ge", 3.78, -0.46, -1.56], ["Ge", 0.23, -2.47, 3.38], ["Ge", 3.32, -2.62, 0.94], ["Ge", 2.51, 0.29, 3.53]], "-1": [["S", -0.17, -2.28, 0.92], ["Ge", -2.12, -0.31, -1.23], ["Se", 1.17, -1.04, -1.92], ["Ge", -0.19, 2.05, -1.47], ["Se", -0.66, 0.6, 2.46], ["Se", 2.36, 0.55, 1.03], ["Ge", -2.53, -2.67, 0.71], ["S", -2.49, 2.02, -2.01], ["Ge", 2.25, 3.05, 0.8], ["Se", -3.81, 0.68, 1.08], ["S", -1.42, 3.64, 1.14], ["Ge", 1.12, -3.61, -1.63], ["Ge", 0.15, -2.48, 3.35], ["Ge", 3.77, -0.58, -1.72], ["Ge", 3.22, -2.61, 0.9], ["Se", 0.54, 1.83, -3.94]], "-2, not settled": [["Ge", -2.11, -0.39, -1.02], ["Ge", -0.28, 1.96, -1.46], ["Se", 1.12, -1.07, -1.93], ["S", -0.24, -2.31, 0.91], ["Se", -0.66, 0.58, 2.46], ["Se", 2.42, 0.51, 1.1], ["Ge", 2.26, 2.98, 0.78], ["S", -2.56, 2.01, -2.0], ["Ge", -2.62, -2.71, 0.69], ["Se", -3.82, 0.67, 1.08], ["S", -1.44, 3.61, 1.11], ["Ge", 1.04, -3.62, -1.65], ["Ge", 0.09, -2.5, 3.32], ["Ge", 3.15, -2.62, 0.88], ["Ge", 3.79, -0.67, -1.8], ["Se", 0.48, 1.79, -3.95]]}}}, "notes": {"on all the methods": ["Charges from +4 to −2 were calculated, in a supercell of 64 atoms whose images lie 11.8 Å apart. There, at one mean-value k-point, away from Γ, VASP relaxed 152 defect structures with PBEsol, and then, with r²SCAN+rVV10, the best at each charge that the defect held. A relaxation stops, often at its first step in the second functional, once it is predicted to gain under 4 meV more in the first or 8 meV in the second (16 after its first step), and that gain is counted. One that runs out of steps may have up to 50 meV left. The size correction (after Kumagai and Oba) uses a static permittivity of 17 to 22 by axis. Of the structures in PBEsol, 36 began from random distortions on the reported site, at charges of 0, −1 and −2, and one of these came to no usable end. Where PBEsol left other forms near the best there, the lowest few were relaxed in r²SCAN+rVV10 too. Last, five in PBEsol began from the best structure of a nearby charge. That stage found no clearly lower state that is counted. Since the first supercell's size can decide between close structures, one more of them, at a charge of −2, was relaxed in r²SCAN+rVV10 in a larger one too. No clearly lower state came of that. Each of three sites of Ge had its own search through the charges. The numbers here are for the site Ge2, on which the defect costs least in r²SCAN+rVV10, to within 0.1 eV, in mid-gap. Of the four sites that Ge has, only three were calculated.", "The levels on the other sites are only for information, and are from r²SCAN+rVV10's energies in the first supercell, counted from HSE06's valence-band top. On Ge3 it costs 0.26 eV more in mid-gap, and has (0/−1) at 0.90 eV; (−1/−2) at 1.03 eV; (−2/−3) at 1.20 eV. On Ge1 it costs 0.33 eV more in mid-gap, and has (0/−1) at 0.98 eV; (−1/−2) at 1.08 eV; (−2/−3) at 1.39 eV.", "An electron that might trap itself beside it wasn't sought.", "Only the nearest neighbours are listed, so longer bonds may be left out.", "An element's sites are numbered in the order in which the structure lists them.", "Every value leaves out spin–orbit coupling, which in r²SCAN+rVV10 hardly changes the host's gap.", "The host was relaxed with its symmetry kept. On a coarser k-mesh that both codes took, VASP's gap with the supercell's PAW files differs from our DFT code's in HSE06 by −0.006 eV (−0.4%), and in DD-RSH-CAM by +0.026 eV (+1.8%).", "DD-RSH-CAM's share of exact exchange comes from the electronic permittivity in r²SCAN, and wasn't made self-consistent. Fitted to the screening in the random-phase approximation on r²SCAN's bands, its inverse range is 1.24 Å⁻¹.", "The search can still miss a lower structure. In 91 settled defects of a random sample, twelve further random starting structures at each charge that they held lowered the least energy at some Fermi level by over 0.1 eV in 11, in r²SCAN's first supercell. The median of those falls was 0.4 eV (17% of the gap), and the largest 1.9 eV. Counting unstable charges too, 27 of 424 states fell by over 0.1 eV. This record's values include no such further random structures.", "To scale any error here, 0.1 eV is 6.9% of this crystal's gap in HSE06. The tests and other runs of ours that the methods' notes cite mostly used earlier builds of the programs."], "on r²SCAN+rVV10": ["Aligned by the mean electrostatic potential, HSE06's valence-band top lies 0.16 eV below r²SCAN+rVV10's, and its conduction-band bottom 0.19 eV above r²SCAN+rVV10's, whose gap is 1.10 eV with the supercell's settings. Unless it is said below, a deep level stays put while those edges move, so its depth changes by that edge's shift.", "With r²SCAN+rVV10, VASP also relaxed the states that are stable or nearly so in a larger supercell, of 144 atoms whose images lie 15.6 Å apart, and corrected them likewise. That changed their energies by −0.11 eV at 0, −0.11 eV at −1 and −0.07 eV at −2. In that cell they and the perfect crystal were last relaxed with four k-points in place of one, which by itself changed their energies by up to 0.07 eV. The results include those changes, while the structures and the relaxation that follows a capture are the first cell's. Any other charge takes the change of the nearest one that was repeated. Counting from the valence-band top, the first cell alone gave (0/−1) at 0.96 eV; (−1/−2) at 1.10 eV. A still larger cell might move the formation energy by up to as much again, either way.", "At a charge of 0, it has 1 S at 2.45 Å, 3 Se at 2.48 to 2.63 Å and 2 Ge at 2.57 Å, where Ge had 1 S at 2.44 Å and 2 Se at 2.57 Å, and lies 0.9 Å off the site, and one Se atom has moved 0.9 Å towards the defect's site. At a charge of −1, with one unpaired electron and 50% of the atoms' spin on one Ru, it has 1 S at 2.46 Å, 2 Ge at 2.47 to 2.53 Å and 3 Se at 2.47 to 2.63 Å, where Ge had 1 S at 2.44 Å and 2 Se at 2.57 Å, and lies 0.9 Å off the site, and one Se atom has moved 0.9 Å towards the defect's site. At a charge of −2, it has 2 Ge at 2.38 to 2.46 Å, 3 Se at 2.48 to 2.71 Å and 1 S at 2.49 Å, where Ge had 1 S at 2.44 Å and 2 Se at 2.57 Å, and lies 0.9 Å off the site, and one Se atom has moved 0.9 Å towards the defect's site.", "At a charge of −1 the defect can capture a hole from the valence-band top, which frees 0.96 eV. The atoms then move, by 5.8 amu^½ Å in mass-weighted distance, and give 0.36 eV to phonons, so the emission peaks at 0.60 eV. Of that relaxation, 0.04 eV is the correction for the cell's size, mostly for the ions' polarisation beyond it. The motion and its forces are only those within the cell. By the forces that set off that motion, the phonons' mean energy is 17 meV, and so the Huang–Rhys factor is 22. That makes the band 0.18 eV wide at half its height in the cold, and 0.33 eV at 300 K. The two states' parabolas cross 0.25 eV up, which is the classical barrier to capture without light. Any error in HSE06's gap passes into these energies. Stiff modes rule the phonons' mean energy, so the Huang–Rhys factor is a lower bound. This isn't the light of a transition within Ru's own d or f shells, which wasn't calculated. In our tests of an earlier version of this method in GaN, emission peaks were 0.15 to 0.9 eV too low, or 4 to 26% of its gap.", "Where Ru has a partly filled d or f shell, its levels are less sure, since r²SCAN misplaces such a shell. The spin isn't settled, since in the first supercell, with two unpaired electrons the charge of −2 lies only about 0.09 eV higher than with none.", "These numbers aren't settled, and are only for information. With the Fermi level at the valence-band top, the formation energy came out at 2.96 eV at a charge of +4.", "With the Fermi level at the valence-band top, the formation energy is 2.02 eV at a charge of +3. By these runs that charge is never stable, and in a larger cell the defect may not keep it.", "The charge −1 is stable by only 0.09 eV, which is within this method's error, so it may not be stable at all.", "The formation energies count from the elements at 0 K, and not from a real growth, since a compound that limits that is held out so that predictions can be checked on it. So they don't tell how readily the defect forms, and may be below zero."], "on HSE06": ["Our DFT code then relaxed the perfect cell and eight of the defect's structures in HSE06, on the same lattice but without dispersion forces. The perfect cell's atoms moved by up to 0.02 Å, which gained 0.02 eV, and the defect's structures were given the same moves beforehand. The valence-band top and the gap of 1.47 eV are HSE06's by our DFT code for the crystal's own cell, whose atoms were relaxed likewise, but on a k-mesh and with its symmetry kept. That widened the gap by 0.01 eV.", "At each structure's end our DFT code searched for a lower electronic state, with the net spin free. The atoms were held in that search, so it can miss a state that is lower only once they have moved. For the states that count it found none more than 0.03 eV lower.", "With r²SCAN+rVV10, VASP also relaxed the states that are stable or nearly so in a larger supercell, of 144 atoms whose images lie 15.6 Å apart, and corrected them likewise. That changed their energies by −0.11 eV at 0, −0.11 eV at −1 and −0.07 eV at −2. In that cell they and the perfect crystal were last relaxed with four k-points in place of one, which by itself changed their energies by up to 0.07 eV. HSE06 wasn't run in that cell, and its energies at those charges are given the same changes. Any other charge takes the change of the nearest one that was repeated.", "As the Fermi level rises through the gap, the defect's charge goes from 0 to −1, then −2. (0/−1) lies 1.11 eV above the valence-band top and 0.36 eV below the conduction-band bottom. (−1/−2) lies 1.25 eV above the valence-band top and 0.22 eV below the conduction-band bottom. No positive state was found to be stable in the gap.", "Counting from the valence-band top, the study from r²SCAN+rVV10's energies, in HSE06's gap of 1.46 eV on r²SCAN's structure, has (0/−1) at 0.96 eV; (−1/−2) at 1.13 eV.", "At a charge of 0, it has 1 S at 2.42 Å, 3 Se at 2.48 to 2.59 Å and 2 Ge at 2.59 Å, where Ge had 1 S at 2.44 Å and 2 Se at 2.56 Å, and lies 0.9 Å off the site, and one Se atom has moved 1.0 Å towards the defect's site. At a charge of −1, with one unpaired electron and 59% of the atoms' spin on one Ru and one Ge, it has 1 S at 2.44 Å, 3 Se at 2.48 to 2.60 Å and 2 Ge at 2.49 to 2.54 Å, where Ge had 1 S at 2.44 Å and 2 Se at 2.56 Å, and lies 0.9 Å off the site, and one Se atom has moved 0.9 Å towards the defect's site. At a charge of −2, it has 2 Ge at 2.40 to 2.47 Å, 1 S at 2.46 Å and 3 Se at 2.48 to 2.68 Å, where Ge had 1 S at 2.44 Å and 2 Se at 2.56 Å, and lies 0.9 Å off the site, and one Se atom has moved 0.9 Å towards the defect's site.", "The defect's own relaxation in HSE06 gained 0.26 eV at +4, 0.03 eV at +3, 0.03 eV at +2, 0.04 eV at +1, 0.03 eV at 0, 0.03 eV at −1 and 0.03 eV at −2.", "At a charge of −1 the defect can capture a hole from the valence-band top, which frees 1.11 eV. The atoms then move, by 5.9 amu^½ Å in mass-weighted distance, and give 0.40 eV to phonons, so the emission peaks at 0.70 eV. Of that relaxation, 0.05 eV is the correction for the cell's size, mostly for the ions' polarisation beyond it. The motion and its forces are only those within the cell. By the forces that set off that motion, the phonons' mean energy is 17 meV, and so the Huang–Rhys factor is 24. That makes the band 0.19 eV wide at half its height in the cold, and 0.35 eV at 300 K. The two states' parabolas cross 0.30 eV up, which is the classical barrier to capture without light. Any error in HSE06's gap passes into these energies. Stiff modes rule the phonons' mean energy, so the Huang–Rhys factor is a lower bound. This isn't the light of a transition within Ru's own d or f shells, which wasn't calculated. This hybrid's light, as it's calculated here, wasn't checked against measurement.", "Where Ru has a partly filled d or f shell, its levels are less sure, since its starting structures and spins come from semilocal functionals, and a hybrid too can misplace such a shell. That near the conduction-band bottom, and at so high a charge, (−1/−2) may not lie in the gap at all, given the error of the correction for the cell's size.", "The charge −1 is stable by only 0.07 eV, which is within this method's error, so it may not be stable at all."], "on DD-RSH-CAM": ["Our DFT code then relaxed the perfect cell and eight of the defect's structures in DD-RSH-CAM, on the same lattice but without dispersion forces. The perfect cell's atoms moved by up to 0.02 Å, which gained 0.01 eV, and the defect's structures were given the same moves beforehand. The valence-band top and the gap of 1.41 eV are DD-RSH-CAM's by our DFT code for the crystal's own cell, whose atoms were relaxed likewise, but on a k-mesh and with its symmetry kept. That hardly changed the gap. DD-RSH-CAM's share of exact exchange falls from 100% at short range to 8% at long range, which is the inverse of the crystal's electronic permittivity, and is half way between at 0.4 Å.", "At each structure's end our DFT code searched for a lower electronic state, with the net spin free. The atoms were held in that search, so it can miss a state that is lower only once they have moved. For the states that count it found none more than 0.03 eV lower.", "With r²SCAN+rVV10, VASP also relaxed the states that are stable or nearly so in a larger supercell, of 144 atoms whose images lie 15.6 Å apart, and corrected them likewise. That changed their energies by −0.11 eV at 0, −0.11 eV at −1 and −0.07 eV at −2. In that cell they and the perfect crystal were last relaxed with four k-points in place of one, which by itself changed their energies by up to 0.07 eV. DD-RSH-CAM wasn't run in that cell, and its energies at those charges are given the same changes. Any other charge takes the change of the nearest one that was repeated.", "As the Fermi level rises through the gap, the defect's charge goes from 0 to −1, then −2. (0/−1) lies 1.11 eV above the valence-band top and 0.30 eV below the conduction-band bottom. (−1/−2) lies 1.29 eV above the valence-band top and 0.12 eV below the conduction-band bottom. No positive state was found to be stable in the gap.", "Counting from the valence-band top, the study from r²SCAN+rVV10's energies, in HSE06's gap of 1.5 eV, has (0/−1) at 0.96 eV; (−1/−2) at 1.13 eV. That puts (0/−1) 0.49 eV and (−1/−2) 0.32 eV below HSE06's conduction-band bottom.", "At a charge of 0, it has 1 S at 2.42 Å, 3 Se at 2.48 to 2.60 Å and 2 Ge at 2.61 Å, where Ge had 1 S at 2.44 Å and 2 Se at 2.57 Å, and lies 0.9 Å off the site, and one Se atom has moved 0.9 Å towards the defect's site. At a charge of −1, with one unpaired electron and 46% of the atoms' spin on one Ru, it has 1 S at 2.44 Å, 3 Se at 2.48 to 2.61 Å and 2 Ge at 2.51 to 2.56 Å, where Ge had 1 S at 2.44 Å and 2 Se at 2.57 Å, and lies 0.9 Å off the site, and one Se atom has moved 0.9 Å towards the defect's site. At a charge of −2, it has 2 Ge at 2.41 to 2.48 Å, 1 S at 2.46 Å and 3 Se at 2.49 to 2.67 Å, where Ge had 1 S at 2.44 Å and 2 Se at 2.57 Å, and lies 0.9 Å off the site, and one Se atom has moved 0.9 Å towards the defect's site.", "In DD-RSH-CAM some of the charge is in a band at a charge of +3, so that state is left out.", "The defect's own relaxation in DD-RSH-CAM gained 0.05 eV at +4, 0.03 eV at +2, 0.03 eV at +1, 0.04 eV at 0, 0.04 eV at −1 and 0.03 eV at −2.", "At a charge of −1 the defect can capture a hole from the valence-band top, which frees 1.11 eV. The atoms then move, by 5.8 amu^½ Å in mass-weighted distance, and give 0.38 eV to phonons, so the emission peaks at 0.72 eV. Of that relaxation, 0.05 eV is the correction for the cell's size, mostly for the ions' polarisation beyond it. The motion and its forces are only those within the cell. By the forces that set off that motion, the phonons' mean energy is 17 meV, and so the Huang–Rhys factor is 23. That makes the band 0.19 eV wide at half its height in the cold, and 0.34 eV at 300 K. The two states' parabolas cross 0.34 eV up, which is the classical barrier to capture without light. Any error in DD-RSH-CAM's gap passes into these energies. Stiff modes rule the phonons' mean energy, so the Huang–Rhys factor is a lower bound. This isn't the light of a transition within Ru's own d or f shells, which wasn't calculated. This hybrid's light, as it's calculated here, wasn't checked against measurement.", "Where Ru has a partly filled d or f shell, its levels are less sure, since its starting structures and spins come from semilocal functionals, and a hybrid too can misplace such a shell. That near the conduction-band bottom, and at so high a charge, (−1/−2) may not lie in the gap at all, given the error of the correction for the cell's size.", "The charge −1 is stable by only 0.09 eV, which is within this method's error, so it may not be stable at all."]}, "run_times": ["HSE06 single point, with a search for lower states, in our DFT code, 2 runs (64 atoms): 185 to 499 s each on 8 vCPUs (Intel Xeon).", "HSE06 relaxation, with a search for lower states, in our DFT code, 10 runs (64 atoms): 272 to 2,580 s each on 8 vCPUs (AMD EPYC, Intel Xeon).", "HSE06 band edges of the host in our DFT code, 2 runs (16 atoms): 40 to 44 s each on 16 vCPUs (Intel Xeon).", "HSE06 relaxation of the host's own cell in our DFT code (16 atoms): 236 s on 8 vCPUs (Intel Xeon).", "DD-RSH-CAM single point, with a search for lower states, in our DFT code, 2 runs (64 atoms): 302 to 1,225 s each on 8 vCPUs (Intel Xeon).", "DD-RSH-CAM relaxation, with a search for lower states, in our DFT code, 9 runs (64 atoms): 381 to 4,788 s each on 8 vCPUs (AMD EPYC, Intel Xeon).", "DD-RSH-CAM band edges of the host in our DFT code, 2 runs (16 atoms): 51 to 60 s each on 16 vCPUs (Intel Xeon).", "DD-RSH-CAM relaxation of the host's own cell in our DFT code (16 atoms): 495 s on 8 vCPUs (Intel Xeon).", "HSE06 single point of a reference in our DFT code, 2 runs (2 atoms): 18 to 35 s each on 8 vCPUs (AMD EPYC).", "r²SCAN+rVV10 single point, with a search for lower states, in our DFT code, 4 runs (64 atoms): 209 to 307 s each on 8 vCPUs (Intel Xeon).", "r²SCAN+rVV10 single point of a reference in our DFT code, 2 runs (2 atoms): 3 to 4 s each on 8 vCPUs (AMD EPYC).", "G₀W₀ of the host in our DFT code (16 atoms): 109 s on 16 vCPUs (Intel Xeon).", "G₀W₀ of a doped supercell in our DFT code, 2 runs (64 atoms): 114 to 124 s each on 16 vCPUs (Intel Xeon)."]}